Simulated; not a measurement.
{"step": "Ir(MeCp)(chd)* → Ir(chd)* + (MeCp)*", "abbreviations": {"MeCp": "methylcyclopentadienyl, C6H7", "chd": "1,3-cyclohexadiene, C6H8"}, "face": "Ir(211)", "about": "Part of a network of reactions for the thermal atomic layer deposition of Ir on itself. The slab was cut from the crystal at rev-vdW-DF2's lattice (a = 3.859 Å), and is 8.5 Å thick, with its lowest 50% of atoms held. It has (111) terraces three atoms wide, between (100) steps. In rev-vdW-DF2's tests of this slab with Cl, CO and an adatom, a finer k-mesh than the energies' moved an energy of adsorption by up to 0.008 eV (0.4%), a wider cell (where the site was the same) by 0.009 eV (0.5%), and more held layers by 0.02 eV (1.2%), where the percentages are of those energies' mean size.", "method": "Plane-wave PAW DFT in our DFT code. rev-vdW-DF2 made the structures and vibrations, from starts that learned potentials proposed, and r²SCAN+rVV10, optB88-vdW and RPBE are single points on those structures. optB88-vdW is close kin to rev-vdW-DF2, so their agreement shows little, and RPBE has no dispersion, so it binds large fragments too weakly. A star marks what is adsorbed. Each fragment is alone in its cell on a clean face, where a film that grows is crowded and rough. Energies are electronic, with no zero-point energy unless they say so. The slab is Ir120, with its lowest 60 atoms held, in a cell of 1.82 nm² by 27.5 Å, with a dipole correction. Its k-mesh is 2×2 shifted for structures and 2×2 shifted for energies, which are extrapolated from a Gaussian smearing of 0.2 eV. Each energy had a search for lower electronic states. rev-vdW-DF2's also tested for a magnet, and the other methods have spin only where it found one. Wavenumbers are with the slab held still, so by the reduced mass the stretch of a bond to one of its atoms is too low, by up to about half where that atom is much the lighter. Reactants and products are each at their lowest found, and apart, from runs that aren't among those timed here. For a metal complex that any cycle doses, a whole silane, H2, O2, O3 and N2O, that is only among the forms in which it lands from the gas. Free molecules and solids were relaxed in rev-vdW-DF2 too, in cells and meshes of their own, and each method has one cutoff for them and the slab. Atoms count as bonded within 1.22 times the sum of their covalent radii plus 0.1 Å, and hollows of different stacking aren't told apart.", "search": "The learned potential PET-MAD began 32 scans, and refined the lowest, which it also tried at 24 other places. Another learned potential climbed from 32 copies of the lowest tops. DFT tried 2 of the lowest paths, and a lower one may exist. Moves between sites and conformers are taken to be faster than the step. One calculator jumped between all these structures, which is the likely cause of any warning on its trajectory's energy.", "known_errors": ["Against 15 barriers of small molecules on Ru, Rh, Ir and NiAl, derived from measurements (three are those of functionals that match molecular beams, one of them RPBE), the mean absolute error was 0.41 eV (46% of the mean size) in rev-vdW-DF2, 0.50 (55%) in r²SCAN+rVV10, 0.35 (39%) in optB88-vdW and 0.16 (18%) in RPBE. On average rev-vdW-DF2 put the 7 from the gas 0.56 eV (77%) too low, the 5 splittings on the surface 0.29 eV (31%) too low and the 3 recombinations 0.28 eV (22%) too high. In rev-vdW-DF2, 29 differences between them of over 0.2 eV (0.87 on average) were 58% off, and 86% had the right sign. So rev-vdW-DF2 missed our pass mark (0.2 eV and 25%, with differences under 50% off and 85% right in sign). RPBE met it. Trends between faces are barely tested. No measured case had a halogen, a precursor or a large ligand, or was on Mo or a silicide.", "In all 26 whole reactions that were checked against tabulated enthalpies (of metal halides, carbonyls and RuO₄), all four methods put the way from the gaseous precursor to the film too far uphill, by a mean 1.6 to 1.9 eV a molecule (47% to 57% of the mean size). Their spread doesn't show this error, and how it's shared among the steps is unknown.", "A random 162 steps were searched again on PET-MAD alone, about three times as hard and from another seed. In rev-vdW-DF2 its top was over 0.1 eV lower (about 14% of a typical barrier) in 24, and that much higher in 11. Only 10 of the lower ones were converged saddles that lead to the products, and those were at most 0.5 eV lower.", "As a test of the program alone, VASP made r²SCAN+rVV10 single points on the same structures for 1099 steps of smaller fragments without spin. Its barriers differed from our DFT code's by a mean 0.004 eV (0.6% of their mean size), and by at most 0.03."], "outcome": "The top is a saddle that was converged on DFT's forces, with a negative curvature along its mode. DFT relaxations from its two sides gave the structures before and after it. Those could stop at 0.05 eV/Å, so either may be a shelf and no true minimum.", "top_above_the_reactants_eV": {"r²SCAN+rVV10": 0.87, "optB88-vdW": 0.89, "RPBE": 0.74}, "top_above_the_free_molecule_eV": {"r²SCAN+rVV10": -4.71, "optB88-vdW": -3.88, "RPBE": -1.21, "signs": "agree"}, "reaction_energy_eV": {"rev-vdW-DF2": -1.39, "r²SCAN+rVV10": -1.47, "optB88-vdW": -1.38, "RPBE": -1.57, "range": "0.19 eV, 13% of their mean size (0.09 eV without RPBE)", "signs": "agree"}, "rates": {"about": "By transition-state theory, at kT/h over the highest in free energy of the top and the two sides, with no tunnelling, diffusion or count of equivalent paths. Where two fragments meet, a constant is per site, and is to be multiplied by both coverages. The adsorbate's atoms vibrate harmonically on a rigid slab, with imaginary modes and those under 50 cm⁻¹ raised to that, which understates the entropy of what is loosely bound.", "°C": [200, 300, 400], "forward": {"rev-vdW-DF2_zero_point_change_to_the_top_eV": -0.02, "rev-vdW-DF2_prefactor_over_the_top_at_300_°C_per_s": "5.9e+12", "log10_rate_constant_per_s": {"rev-vdW-DF2": [3.9, 5.5, 6.6], "r²SCAN+rVV10": [3.7, 5.3, 6.5], "optB88-vdW": [3.5, 5.1, 6.3], "RPBE": [5.1, 6.5, 7.4], "range": [1.6, 1.4, 1.1], "range_without_RPBE": [0.4, 0.4, 0.3]}}, "backward": {"rev-vdW-DF2_zero_point_change_to_the_top_eV": -0.04, "rev-vdW-DF2_prefactor_over_the_top_at_300_°C_per_s": "5.7e+12", "log10_rate_constant_per_s": {"rev-vdW-DF2": [-10.7, -6.6, -3.7], "r²SCAN+rVV10": [-11.8, -7.5, -4.5], "optB88-vdW": [-11.1, -6.9, -4.0], "RPBE": [-11.5, -7.3, -4.3], "range": [1.1, 0.9, 0.8], "range_without_RPBE": [1.1, 0.9, 0.8]}}, "from_the_gas": {"about": "Of an ideal gas that is trapped at every collision, and then either leaves or takes this step, on 15 sites a nm².", "collisions_per_site_and_s_at_10_Pa": [4300.0, 3900.0, 3600.0], "log10_chance_per_collision": {"rev-vdW-DF2": [0.0, 0.0, 0.0], "r²SCAN+rVV10": [0.0, 0.0, 0.0], "optB88-vdW": [0.0, 0.0, 0.0], "RPBE": [0.0, 0.0, 0.0], "range": [0.0, 0.0, 0.0], "range_without_RPBE": [0.0, 0.0, 0.0]}}}, "in_rev-vdW-DF2": {"apart": {"Ir(MeCp)(chd)*": "Ir to 5 Ir; C to 1 Ir (×7)", "Ir(chd)*": "Ir to 5 Ir; C to 1 Ir (×2)", "(MeCp)*": "C to 1 Ir (×5)"}, "along_the_path": {"before": {"eV_against_the_top_on_the_structures_mesh": -0.21, "parting_Ir1–C7_Å": 2.19, "bonded": "Ir to 3 Ir; C to 1 Ir (×6)"}, "top": {"eV_against_the_top_on_the_structures_mesh": 0.0, "parting_Ir1–C7_Å": 2.46, "bonded": "Ir to 5 Ir; C to 1 Ir (×6)"}, "after": {"eV_against_the_top_on_the_structures_mesh": -0.56, "parting_Ir1–C7_Å": 3.17, "bonded": "Ir to 5 Ir; C to 1 Ir (×6)"}}, "at_the_top": {"bonds_to_the_slab_Å": {"Ir1–Ir(s)": [2.62, 2.73, 2.8, 2.85, 2.94], "C6–Ir(s)": [2.17], "C9–Ir(s)": [2.16], "C11–Ir(s)": [2.18], "C13–Ir(s)": [2.18], "C15–Ir(s)": [2.11], "C17–Ir(s)": [2.38]}, "own_bonds_Å": {"C2–C6": 1.51, "Ir1–C7": 2.46, "C6–C7": 1.52, "C7–C9": 1.51, "C9–C11": 1.44, "C6–C13": 1.45, "C11–C13": 1.48, "Ir1–C17": 2.29, "C15–C17": 1.5, "Ir1–C19": 2.17, "C17–C19": 1.45, "C19–C21": 1.52, "C21–C24": 1.54, "Ir1–C27": 2.18, "C15–C27": 1.51, "C24–C27": 1.52}, "bader_charge_e": -0.14, "bader_charges_e": {"Ir1": 0.27, "C2": 0.03, "C6": -0.06, "C7": -0.14, "C9": -0.09, "C11": -0.09, "C13": -0.1, "C15": -0.1, "C17": -0.18, "C19": -0.08, "C21": 0.04, "C24": 0.04, "C27": -0.08}, "work_function_eV": {"clean": 5.53, "with_it": 4.49}, "d_band_centre_of_the_bonded_atoms_when_clean_eV": -2.05, "largest_move_of_a_slab_atom_Å": 0.11, "wavenumbers_cm-1": "96i 57 70 96 108 129 139 152 165 214 225 244 262 269 291 353 367 379 385 413 505 515 560 572 583 622 734 749 762 779 783 800 824 827 854 870 875 908 918 937 944 957 967 976 986 997 1005 1030 1036 1071 1111 1132 1175 1186 1191 1202 1212 1253 1277 1283 1306 1309 1340 1350 1364 1405 1421 1434 1449 2687 2887 2907 2911 2924 2953 2954 2968 2977 2981 3023 3054 3073 3076 3093", "structure_Å": "Ir1 0.00 0.00 0.99; C2 2.17 2.90 2.62; H3 1.20 3.08 2.14; H4 1.99 2.65 3.69; H5 2.75 3.83 2.59; C6 2.92 1.76 1.97; C7 2.24 0.40 1.92; H8 1.64 0.28 2.82; C9 3.38 -0.59 1.93; H10 3.21 -1.61 2.29; C11 4.63 0.11 2.11; H12 5.53 -0.31 2.57; C13 4.34 1.56 2.12; H14 5.02 2.28 2.58; C15 -1.77 -1.54 2.15; H16 -2.48 -2.17 2.72; C17 -1.95 -0.05 2.20; H18 -2.97 0.41 2.13; C19 -0.88 0.71 2.83; H20 -1.02 1.80 2.85; C21 -0.27 0.08 4.08; H22 0.56 0.70 4.45; H23 -1.03 0.09 4.88; C24 0.18 -1.35 3.74; H25 1.27 -1.46 3.83; H26 -0.26 -2.09 4.45; C27 -0.28 -1.69 2.33; H28 0.15 -2.62 1.94; Ir(s) 0.19 -1.45 -1.40; Ir(s) -0.36 1.27 -1.40; Ir(s) 2.03 0.34 -0.64; Ir(s) -2.06 -1.89 0.09; Ir(s) -2.58 0.80 0.06; Ir(s) 3.88 2.14 0.06; Ir(s) 4.45 -0.58 0.05"}}, "notes": ["Whatever has over nine atoms other than H is in a wider cell than the rest. Each energy is taken against its own cell's clean slab."], "doubts": ["Some of these results are doubtful; see the notes after them."], "notes_on_the_results": {"doubts": ["Ir(MeCp)(chd)* has a ring that lies on the slab, and holds its Ir by only one carbon, so it's well on the way to splitting."]}, "run_times": ["a search for a fragment's poses with the learned potential PET-MAD (148 atoms): 3,500 s on 16 vCPUs (Intel Xeon).", "a search for a step's saddles with the learned potential PET-MAD (148 atoms): 1,996 s on 16 vCPUs (Intel Xeon).", "rev-vdW-DF2 search for a saddle and its ends in our DFT code, with the learned potential PET-MAD choosing the steps (148 atoms): 2,245 s on 16 vCPUs (AMD EPYC).", "rev-vdW-DF2 relaxation of a slab in our DFT code (120 atoms): 117 s on 16 vCPUs (AMD EPYC).", "rev-vdW-DF2 single point on a slab in our DFT code, with a search for lower electronic states, 3 runs (120 to 148 atoms): 104 to 699 s each on 16 vCPUs (AMD EPYC).", "r²SCAN+rVV10 single point on a slab in our DFT code, with a search for lower electronic states, 2 runs (120 to 148 atoms): 311 to 319 s each on 16 vCPUs (AMD EPYC).", "optB88-vdW single point on a slab in our DFT code, with a search for lower electronic states, 2 runs (120 to 148 atoms): 102 to 120 s each on 16 vCPUs (AMD EPYC).", "RPBE single point on a slab in our DFT code, with a search for lower electronic states, 2 runs (120 to 148 atoms): 76 to 98 s each on 16 vCPUs (AMD EPYC).", "searches for saddles and their ends with a learned potential, and not DFT (148 atoms): 35 s on one shared H100.", "rev-vdW-DF2 force constants of an adsorbate by finite differences in our DFT code, 5 runs (148 atoms): 1,291 to 4,997 s each on 16 vCPUs (AMD EPYC, Intel Xeon)."]}